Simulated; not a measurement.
{"step": "CH2C(C)N* → CH2CC* + N*", "face": "hexagonal MoSi₂(10-11)", "about": "Part of a network of reactions for the thermal atomic layer deposition of MoSi2 on itself. The slab was cut from the crystal at rev-vdW-DF2's lattice (a = 4.612, c = 6.600 Å), and is 6.8 Å thick, with its lowest 45% of atoms held and Si outermost. In rev-vdW-DF2 it had the lowest surface energy, by only 0.7%, of 24 endings of 6 low-index faces that aren't polar, each in its smallest cell, at chemical potentials midway between those of the film's equilibria with its two neighbouring solids. In rev-vdW-DF2's tests of this slab with Cl, CO and an adatom, a finer k-mesh than the energies' moved an energy of adsorption by up to 0.02 eV (1.5%), a wider cell (where the site was the same) by 0.02 eV (1.3%), and more held layers by 0.03 eV (2.0%), where the percentages are of those energies' mean size. The solid MoSi2 of a cycle's reactions is the usual form, against which this one's static energy is +0.028 eV an atom in rev-vdW-DF2. The film is taken to be this form of the crystal, though it may grow in another, or be amorphous.", "method": "Plane-wave PAW DFT in our DFT code. rev-vdW-DF2 made the structures and vibrations, from starts that learned potentials proposed, and r²SCAN+rVV10, optB88-vdW and RPBE are single points on those structures. optB88-vdW is close kin to rev-vdW-DF2, so their agreement shows little, and RPBE has no dispersion, so it binds large fragments too weakly. A star marks what is adsorbed. Each fragment is alone in its cell on a clean face, where a film that grows is crowded and rough. Energies are electronic, with no zero-point energy unless they say so. The slab is Mo18Si42, with its lowest 27 atoms held, in a cell of 1.07 nm² by 22.5 Å, with a dipole correction. Its k-mesh is 2×2 shifted for structures and 3×3 for energies, which are extrapolated from a Gaussian smearing of 0.2 eV. Each energy had a search for lower electronic states. rev-vdW-DF2's also tested for a magnet, and the other methods have spin only where it found one. Wavenumbers are with the slab held still, so by the reduced mass the stretch of a bond to one of its atoms is too low, by up to about half where that atom is much the lighter. Reactants and products are each at their lowest found, and apart, from runs that aren't among those timed here. Atoms count as bonded within 1.22 times the sum of their covalent radii plus 0.1 Å, and hollows of different stacking aren't told apart.", "search": "The learned potential PET-MAD began 18 scans and 40 guesses with the bonds half made, and refined the lowest, which it also tried at 24 other places. Another learned potential climbed from 32 copies of the lowest tops. DFT tried 1 of the lowest paths, and a lower one may exist. Moves between sites and conformers are taken to be faster than the step. One calculator jumped between all these structures, which is the likely cause of any warning on its trajectory's energy.", "known_errors": ["Against 15 barriers of small molecules on Ru, Rh, Ir and NiAl, derived from measurements (three are those of functionals that match molecular beams, one of them RPBE), the mean absolute error was 0.41 eV (46% of the mean size) in rev-vdW-DF2, 0.50 (55%) in r²SCAN+rVV10, 0.35 (39%) in optB88-vdW and 0.16 (18%) in RPBE. On average rev-vdW-DF2 put the 7 from the gas 0.56 eV (77%) too low, the 5 splittings on the surface 0.29 eV (31%) too low and the 3 recombinations 0.28 eV (22%) too high. In rev-vdW-DF2, 29 differences between them of over 0.2 eV (0.87 on average) were 58% off, and 86% had the right sign. So rev-vdW-DF2 missed our pass mark (0.2 eV and 25%, with differences under 50% off and 85% right in sign). RPBE met it. Trends between faces are barely tested. No measured case had a halogen, a precursor or a large ligand, or was on Mo or a silicide.", "A random 162 steps were searched again on PET-MAD alone, about three times as hard and from another seed. In rev-vdW-DF2 its top was over 0.1 eV lower (about 14% of a typical barrier) in 24, and that much higher in 11. Only 10 of the lower ones were converged saddles that lead to the products, and those were at most 0.5 eV lower.", "As a test of the program alone, VASP made r²SCAN+rVV10 single points on the same structures for 1099 steps of smaller fragments without spin. Its barriers differed from our DFT code's by a mean 0.004 eV (0.6% of their mean size), and by at most 0.03."], "outcome": "The top is a saddle that was converged on DFT's forces, with a negative curvature along its mode. DFT relaxations from its two sides gave the structures before and after it. Those could stop at 0.05 eV/Å, so either may be a shelf and no true minimum.", "top_above_the_reactants_eV": {"rev-vdW-DF2": 1.5, "r²SCAN+rVV10": 1.59, "optB88-vdW": 1.44, "RPBE": 1.5, "range": "0.15 eV, 10% of their mean size (0.15 eV without RPBE)"}, "reaction_energy_eV": {"rev-vdW-DF2": 0.79, "r²SCAN+rVV10": 0.89, "optB88-vdW": 0.68, "RPBE": 0.59, "range": "0.30 eV, 41% of their mean size (0.21 eV without RPBE)", "signs": "agree"}, "rates": {"about": "By transition-state theory, at kT/h over the highest in free energy of the top and the two sides, with no tunnelling, diffusion or count of equivalent paths. Where two fragments meet, a constant is per site, and is to be multiplied by both coverages. The adsorbate's atoms vibrate harmonically on a rigid slab, with imaginary modes and those under 50 cm⁻¹ raised to that, which understates the entropy of what is loosely bound.", "°C": [200, 300, 400], "forward": {"rev-vdW-DF2_zero_point_change_to_the_top_eV": -0.08, "rev-vdW-DF2_prefactor_over_the_top_at_300_°C_per_s": "1.9e+13", "log10_rate_constant_per_s": {"rev-vdW-DF2": [-2.0, 0.7, 2.7], "r²SCAN+rVV10": [-2.9, 0.0, 2.1], "optB88-vdW": [-1.3, 1.3, 3.2], "RPBE": [-1.9, 0.8, 2.7], "range": [1.6, 1.3, 1.1], "range_without_RPBE": [1.6, 1.3, 1.1]}}, "backward": {"rev-vdW-DF2_zero_point_change_to_the_top_eV": -0.03, "rev-vdW-DF2_prefactor_over_the_top_at_300_°C_per_s": "3.2e+12", "log10_rate_constant_per_s": {"rev-vdW-DF2": [5.2, 6.5, 7.4], "r²SCAN+rVV10": [5.3, 6.6, 7.5], "optB88-vdW": [4.7, 6.1, 7.1], "RPBE": [3.1, 4.8, 6.0], "range": [2.2, 1.8, 1.5], "range_without_RPBE": [0.6, 0.5, 0.4]}}}, "in_rev-vdW-DF2": {"apart": {"CH2C(C)N*": "C to 1 Mo and 2 Si; C to 1 Si; N to 1 Mo and 1 Si", "CH2CC*": "C to 1 Mo and 2 Si; C to 1 Si", "N*": "N to 1 Mo and 2 Si"}, "along_the_path": {"before": {"eV_against_the_top_on_the_structures_mesh": -0.98, "parting_C2–N6_Å": 1.44, "bonded": "C to 2 Mo and 1 Si; C to 1 Mo; C to 1 Si; N to 1 Mo and 2 Si"}, "top": {"eV_against_the_top_on_the_structures_mesh": 0.0, "parting_C2–N6_Å": 2.12, "bonded": "C to 1 Mo and 1 Si; C to 1 Si; N to 1 Mo and 2 Si"}, "after": {"eV_against_the_top_on_the_structures_mesh": -0.53, "parting_C2–N6_Å": 3.45, "bonded": "C to 1 Mo and 1 Si; C to 1 Si (×2); N to 1 Mo and 2 Si"}}, "at_the_top": {"bonds_to_the_slab_Å": {"C1–Si(s)": [1.92], "C1–Mo(s)": [2.19], "C3–Si(s)": [1.98], "N6–Si(s)": [1.76, 1.78], "N6–Mo(s)": [2.26]}, "own_bonds_Å": {"C1–C2": 1.29, "C2–C3": 1.45, "C3–H4": 1.1, "C3–H5": 1.1}, "bader_charge_e": -3.17, "bader_charges_e": {"C1": -0.81, "C2": -0.14, "C3": -0.5, "H4": 0.05, "H5": 0.06, "N6": -1.83}, "work_function_eV": {"clean": 5.07, "with_it": 4.74}, "d_band_centre_of_the_bonded_atoms_when_clean_eV": -0.19, "largest_move_of_a_slab_atom_Å": 0.56, "wavenumbers_cm-1": "302i 226 274 309 359 385 453 499 546 684 715 968 1003 1053 1363 1653 2943 3025", "structure_Å": "C1 0.00 0.00 0.55; C2 0.61 -1.03 1.04; C3 0.39 -2.43 1.35; H4 1.26 -2.98 1.72; H5 -0.45 -2.53 2.06; N6 2.61 -1.06 0.31; Mo(s) 0.56 1.17 -1.22; Si(s) -1.84 -0.34 0.10; Si(s) -0.22 -3.05 -0.43; Mo(s) 1.98 -1.73 -1.76; Si(s) 2.90 0.48 -0.53; Si(s) 3.77 -2.38 0.20"}}, "run_times": ["a search for a fragment's poses with the learned potential PET-MAD (66 atoms): 477 s on 16 vCPUs (Intel Xeon).", "a search for a step's saddles with the learned potential PET-MAD (66 atoms): 623 s on 16 vCPUs (AMD EPYC).", "rev-vdW-DF2 search for a saddle and its ends in our DFT code, with the learned potential PET-MAD choosing the steps (66 atoms): 357 s on 16 vCPUs (AMD EPYC).", "rev-vdW-DF2 relaxation of a slab in our DFT code (60 atoms): 35 s on 16 vCPUs (Intel Xeon).", "rev-vdW-DF2 single point on a slab in our DFT code, with a search for lower electronic states, 3 runs (60 to 66 atoms): 17 to 202 s each on 16 vCPUs (AMD EPYC).", "r²SCAN+rVV10 single point on a slab in our DFT code, with a search for lower electronic states, 2 runs (60 to 66 atoms): 61 to 79 s each on 16 vCPUs (AMD EPYC).", "optB88-vdW single point on a slab in our DFT code, with a search for lower electronic states, 2 runs (60 to 66 atoms): 34 to 101 s each on 16 vCPUs (AMD EPYC, Intel Xeon).", "RPBE single point on a slab in our DFT code, with a search for lower electronic states, 2 runs (60 to 66 atoms): 22 to 34 s each on 16 vCPUs (AMD EPYC, Intel Xeon).", "searches for saddles and their ends with a learned potential, and not DFT (66 atoms): 28 s on one shared H100.", "rev-vdW-DF2 force constants of an adsorbate by finite differences in our DFT code (66 atoms): 419 s on 16 vCPUs (Intel Xeon)."]}